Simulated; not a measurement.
{"formula": "TmAgS2", "space_group": "I4_1md", "property": "piezoelectric response", "method": {"name": "r²SCAN, from the Berry phases and stresses of strained cells, the Born charges and the vibrations at Γ, at 0 K", "program": "our DFT code", "known_error": "In our tests of r²SCAN on three crystals like wurtzite, d₃₃ was 2 to 20% from the measured one, and a soft crystal's coefficients, or those whose electrons' and atoms' parts largely cancel, can be much further off; none of those tests used our PAW files with 4f in the core."}, "notes": ["The coefficients are the independent ones of one domain, in Voigt's notation, with x along a and y in the plane of a and b. e is for a held strain, and d for a free crystal. Both change sign in the inverted crystal.", "The remaining notes are on the crystal's structure and ground state.", "A real form can lie above another if it is made at high pressure or temperature. DFT can also misrank two forms, as r²SCAN puts rutile above anatase, and hcp Co above bcc.", "Tm is calculated as trivalent, with its 4f electrons held in the core, so their moment and levels are left out. Its PAW file is pslibrary's, regenerated with an added f projector that was set by agreement with VASP.", "Tm's empty 4f level may really lie below the conduction band, and narrow the gap.", "r²SCAN puts Cu's and Ag's filled d levels too high, so such a compound's gap is typically 0.6 to 1.1 eV too narrow, and can close."], "caution": "Some of these results are doubtful; see the notes after them.", "structure": {"cell": {"a": 5.354, "c": 11.871}, "sites": [["Ag", "4a", 0, 0, 0], ["Tm", "4a", 0, 0, 0.4624], ["S", "4a", 0, 0, 0.233], ["S", "4a", 0, 0, 0.6876]], "relaxed_in": "r²SCAN", "starting_structure": "a calculated one from the Materials Project"}, "values": {"largest_longitudinal_e_C_per_m2": null, "largest_longitudinal_d_pC_per_N": null, "largest_shear_d_pC_per_N": null, "size_of_hydrostatic_d_pC_per_N": null, "largest_longitudinal_g_mV_m_per_N": null, "largest_thickness_coupling_k2_percent": null, "largest_shear_thickness_coupling_k2_percent": null, "largest_clamped_film_e31f_C_per_m2": null, "largest_harvesting_figure_GPa": null, "e_C_per_m2": null, "d_pC_per_N": null}, "ground_state": {"method": "r²SCAN", "program": "our DFT code", "energy_above_hull_meV_per_atom": 18, "magnetic_order_without_4f_moments": "none"}, "notes_on_the_results": {"notes": ["The numbers that follow are only as calculated, and are too unsure to count as results. A small error in the forces would change the coefficients e by more than a quarter, mostly through the vibration at 12 cm⁻¹. That vibration's kinetic energy is 87% Ag.", "Piezoelectric stress coefficients, with x along a and y in the plane of a and b: e₁₅ = −0.21, e₃₁ = −0.20 and e₃₃ = 0.58 C/m². Strain coefficients, for a free crystal, as calculated but too unsure to count: d₁₅ = −10.1, d₃₁ = −3.1 and d₃₃ = 10.4 pC/N.", "Elastic constants, with the atoms free and no field: C₁₁ = 161, C₁₂ = 57.7, C₁₃ = 46.7, C₃₃ = 83.5, C₄₄ = 20.9 and C₆₆ = 26.9 GPa.", "The longitudinal e is largest in size along c, at +0.58 C/m². Of that, −0.23 comes from the electrons with the atoms held, and +0.81 from the atoms' shifts, to which the vibration at 46 cm⁻¹ (68% Ag and 24% Tm, by kinetic energy) gives +0.52.", "A plate's most nearly longitudinal thickness vibration has a coupling k² of up to 2.4%, with the plate's normal along c. Along it, the static permittivity with the cell held is 18.5, and the stiffness against stretching is 83 GPa. A shear thickness vibration's k² is too unsure to count as a result, since a small error in the forces would change it by more than a quarter.", "In a film that its substrate holds in the plane, the transverse coefficient e₃₁,f, which is the charge on its faces for a stretch in the plane, is up to 0.52 C/m² in size, with the film's normal along c. With that normal, e₃₁,f is −0.52 C/m² for any stretch in the plane. Of the −0.52, +0.23 comes from the electrons with the atoms held, and −0.75 from the atoms' shifts, to which the vibration at 46 cm⁻¹ (68% Ag and 24% Tm, by kinetic energy) gives −0.55. The harvesting figure e₃₁,f²/ε is up to 1.6 GPa, with the normal along c, where the film's relative permittivity is 19.0.", "The strain coefficients d are too unsure to count one by one, since together they would change by more than a quarter with C₁₁, C₂₂, … C₆₆ each 1 GPa stiffer and the vibrations stiffer by their likely error. Most of that change comes from the vibrations, the lowest of which is at 12 cm⁻¹. The largest longitudinal d is less sensitive, and is 10.4 pC/N in size, with the field along c. A plate's largest voltage coefficient g is less sensitive, and is 60.9 mV m/N in size, with the field along c. The largest shear coefficient is less sensitive, and is 12.7 pC/N in size, with the field along any direction 31° from c. The hydrostatic coefficient, which is the polarisation that an equal pressure on all sides gives, is less sensitive, and is 4.1 pC/N in size. For a field along the polar axis, in whichever sense gives the larger result, the least of the three principal strain coefficients is −3.1 pC/N.", "Those oversensitive figures came out as follows: the shear k² 2.7%.", "The lowest vibration at Γ, at 12 cm⁻¹, is too near zero to tell whether the crystal would distort.", "The remaining notes are on the crystal's structure and ground state.", "The crystal lies 18 meV per atom above another structure of this formula, one built by analogy in space group Pnma."]}, "run_times": {"this_property": ["Our DFT code, r²SCAN DFPT Γ-point phonons, permittivity and Born charges with their ground state (8 atoms, 5×5×5 k-mesh, 6×6×6 k-mesh for the field's response in a reduced basis, 8×8×8 k-mesh for the sum of the electric susceptibility): 3.2 min on 16 vCPUs (Intel Xeon).", "Our DFT code, r²SCAN DFPT Γ-point phonons with their ground state (8 atoms, 392 k-points): 6.0 min on 16 vCPUs (Intel Xeon).", "Our DFT code, r²SCAN single point with Berry-phase polarisation, 5 runs (8 atoms, 5×5×5 k-mesh): 16 to 28 s each on 4 vCPUs (Intel Xeon), summing to 1.8 min.", "Together these used 2.6 vCPU-hours."]}}